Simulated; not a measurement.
{"formula": "CsSi3O6(OH)", "space_group": "P2_12_12_1", "property": "spin–orbit splittings at the band edges", "method": {"name": "r²SCAN with spin–orbit coupling", "program": "dft", "known_error": "In our tests on 11 semiconductors with no atom heavier than tellurium, r²SCAN's split-off energies were typically 5% under the measured ones (in Carrier and Wei, arXiv:cond-mat/0403409), while its gaps are usually too narrow, and its spin splittings have had only one test against measurement (Sakano et al., arXiv:1205.3005)."}, "notes": ["The bands, and so the gap, were made self-consistent with spin–orbit coupling, with no atom moved.", "Coordinates of k are in the reciprocal axes of the conventional cell.", "The remaining notes are on the crystal's structure and ground state.", "The gap in r²SCAN is typically 20 to 30% too narrow, by our tests."], "values": {"r²SCAN_gap_without_the_coupling_eV": 5.56, "r²SCAN_gap_with_the_coupling_eV": 5.56, "valence_top_at": "near k = (0.5, 0.33, 0.5)", "conduction_bottom_at": "Γ", "valence_spin_splitting_meV": 1, "conduction_spin_splitting_meV": 0, "conduction_spin_splitting_coefficient_α_eV_Å": "under 0.05"}, "structure": {"cell": {"a": 4.92, "b": 10.367, "c": 14.135}, "sites": [["Cs", "4a", 0.0335, 0.0838, 0.2477], ["H", "4a", 0.0287, 0.6978, 0.7886], ["Si", "4a", 0.0197, 0.9165, 0.5089], ["Si", "4a", 0.0248, 0.6482, 0.6079], ["Si", "4a", 0.1099, 0.2045, 0.556], ["O", "4a", 0.0235, 0.2629, 0.6565], ["O", "4a", 0.0554, 0.8038, 0.5869], ["O", "4a", 0.0828, 0.7497, 0.0311], ["O", "4a", 0.101, 0.6156, 0.7129], ["O", "4a", 0.1065, 0.0476, 0.562], ["O", "4a", 0.2088, 0.5739, 0.5274], ["O", "4a", 0.2092, 0.8901, 0.4173]], "relaxed_in": "r²SCAN", "starting_structure": "a measured one from the Crystallography Open Database"}, "ground_state": {"method": "r²SCAN", "program": "dft", "energy_above_hull_meV_per_atom": 0, "magnetic_order": "none"}, "notes_on_the_results": {"notes": ["Without the coupling, neither edge is a threefold level that lies clear of the other bands, so no split-off energy is given.", "Spins at the valence edge: the next level's spin isn't opposed to the edge's. The edge and the nearest level with an opposed spin lie 1.2 meV apart. The edge lies 0.101 Å⁻¹ from the zone-boundary point k = (0.5, 0.5, 0.5), where time reversal makes them meet, and 2.5 meV higher than the band there. That is more than the splitting, so the edge has been moved by something else, and no linear coefficient describes it.", "Spins at the conduction edge: the band's two branches lie within 1 meV of each other. Near Γ they have no splitting that is linear in k, or one with a coefficient under 0.05 eV Å."]}, "run_times": {"this_property": ["r²SCAN+SOC single point with band energies (48 atoms, 16 k-points, with a search for the band edges over many further k-points): 5.5 min on 16 vCPUs (AMD EPYC)."]}}